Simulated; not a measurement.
{"film": "amorphous In–Zn oxide (In:Zn = 2:1)", "defect": "an oxygen vacancy", "method": "Plane-wave PAW DFT in VASP 6.6.1, with the potentials In_d, Ga_d_GW, Zn, O and H, at 450 eV, in a periodic amorphous cell of about 72 metal atoms, made self-consistent at the one k-point (¼, ¼, ¼). Each run begins with a rough one in PBEsol, which in a charged cell gives a BRMIX warning, as it starts from neutral atoms. Every run is a single point at a structure that r²SCAN relaxed in our DFT code, in a cell that a learned potential had quenched. A defect's structure is a minimum from a search about one site. It needn't be the lowest there, nor its charge the stable one. The cell has one defect for about 100 O, and a uniform background cancels any charge. Its O are matched to the perfect film's by the least movement, which also names any vacant site, and a distance from the defect is from the nearest of that site and its H. r²SCAN and LAK are meta-GGAs, and HSE06 is a screened hybrid. A hyperfine coupling, as ESR or ENDOR sees it, is between the cell's one unpaired electron and a nucleus, with the atoms at rest, scalar relativity and no spin–orbit coupling. It has an isotropic (Fermi contact) part and a dipolar one, and its principal values include both. The core's polarisation is included for O, and left out for the metals. The nuclear g-factors are 5.586 for ¹H, −0.758 for ¹⁷O, 1.231 for ¹¹⁵In, 1.344 for ⁶⁹Ga and 0.350 for ⁶⁷Zn, from PySCF's table. An atom's spin is that within its own sphere, so the atoms' spins add up to less than one, and H's small sphere holds only about 37% of a neutral H atom's. The spread is the share of the atoms over which the spin lies, by the participation ratio of their spins' sizes. The pattern's standard deviation is that in field of all the ESR lines together, resolved splittings included, from the couplings of all the cell's In, Ga and H, taken as those isotopes, over all directions, at a g of 2 and in a much greater field. It isn't one line's width, and where one nucleus gives most of it, ESR may see separate lines. In, Ga and Zn count as bonded to O within 2.65, 2.35 and 2.5 Å, and to H within 2.45, 2.2 and 2.25, and H to O within 1.3. Sites with no such form, which can be most of them, give no value. Two sites that lead to one form count once, and a quantity is over those that have it in all its methods.", "film's_making": "The film is modelled by 8 cubic, periodic and stoichiometric cells of 168 atoms, with no surface and no hydrogen of their own. A learned potential cooled each from a melt, at 30 K/ps from 1,900 to 700 K, at no pressure. Most compositions were cooled more slowly, but those like this one then tend to crystallise. r²SCAN relaxed the cells to zero pressure, though a cube keeps a shear stress of about 1 GPa, and aged them: it put a vacancy (neutral, and +2) or a proton at each O, or a hydride beside each metal atom, relaxed, undid that and relaxed again, and kept any form that was over 0.04 eV lower with no O–O or metal–metal bond. A wider search can still find lower ones. A sputtered or ALD film isn't made so, and its structure may differ.", "known_errors": "Such a form is almost never the stable one, and many sites have none. Of about 2,100, 99% lay over the mean of the two neighbouring charges in HSE06, and a neutral H atom by 1.7 to 3.2 eV. In eight small radicals in r²SCAN, each element's largest principal values were on average within 3% of those of PySCF with all electrons. In another, whose spin lies in a p orbital of O, r²SCAN's isotropic part there was 50% too large, and HSE06's 4%. At a Zn with spin in its d shell, the core's term that is left out can exceed the isotropic coupling. In six defects' cells in r²SCAN, four k-points moved the largest isotropic coupling by at most 3%, though in three the gap closed, so a larger cell, which wasn't tried, might not hold the electron so. LAK's and HSE06's values are at r²SCAN's structure, and would differ at their own. No second code has repeated a film.", "lab_check": "Against the largest principal values at ten nuclei, of interstitial Zn in ZnSe, H in CaF₂, muonium in MgO and the radicals ZnH, GaO and InO, HSE06's median miss was 5%, with eight within 30%, which passes our bars of 15% and three quarters. r²SCAN's was 5%, and LAK's 6%. But the only Ga and In among them, in GaO and InO, were 46 and 68% too small in HSE06, 30 and 44% in r²SCAN, and 10 and 12% in LAK. We found no measured coupling of a vacancy, or in a film.", "summary_of": "Hyperfine couplings", "density_g/cm³": 6.48, "cells": 7, "the standard deviation of the whole ESR pattern at charge +1, in mT": {"values": 11, "how_many_of_those_are_of_a_form_that": {"is shallow in r²SCAN, and may ionise in a larger cell": 9, "relaxes to another structure in HSE06": 3}, "mean": {"r²SCAN": 347.2, "LAK": 366.7, "HSE06": 379.8}, "standard_deviation": {"r²SCAN": 77.8, "LAK": 87.1, "HSE06": 82.3}, "least": {"r²SCAN": 214.2, "LAK": 219.9, "HSE06": 232.9}}, "¹¹⁵In's isotropic coupling at the metal with the most spin at charge +1, in MHz": {"values": 11, "how_many_of_those_are_of_a_form_that": {"is shallow in r²SCAN, and may ionise in a larger cell": 9, "relaxes to another structure in HSE06": 3}, "mean": {"r²SCAN": 3344, "LAK": 3544, "HSE06": 3660}, "standard_deviation": {"r²SCAN": 794, "LAK": 877, "HSE06": 841}, "least": {"r²SCAN": 1983, "LAK": 2076, "HSE06": 2163}, "mean_by_the_atom's_neighbours,_or_for_a_hydroxyl's_H_by_its_O's": {"4 O (7 values)": {"r²SCAN": 3070, "LAK": 3202, "HSE06": 3355}}}}